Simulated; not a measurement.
{"formula": "Cu2Al2Te3Se", "space_group": "C2", "property": "point defect", "of": {"defect": "Si on Al's site"}, "method": {"name": "DD-RSH-CAM supercell at one k-point, with the atoms held where r²SCAN+rVV10 left them after a search in PBEsol, and corrected for its size", "program": "VASP 6.6.1, with our DFT code for the band gap and the permittivities, and pydefect 0.10.1 for the correction", "known_error": "Seventeen donors' levels were 0.19 eV from measured ones on average, but the six deeper than 0.1 eV were 0.4 off and the worst 1.7."}, "notes": ["Charges from +1 to −3 were calculated, in a supercell of 48 atoms whose images lie 11.0 Å apart. There, at one mean-value k-point, away from Γ, VASP relaxed 21 defect structures with PBEsol, and then, with r²SCAN+rVV10, the best at each charge that the defect held. A relaxation stops, often at its first step in the second functional, once it is predicted to gain under 4 meV more in the first or 8 meV in the second, and that gain is counted. One that runs out of steps may have up to 50 meV left. The size correction (after Kumagai and Oba) uses a static permittivity of 9.7 to 10.1 by axis.", "Only the nearest neighbours are listed, so longer bonds may be left out.", "The remaining notes are on the crystal's structure and ground state.", "r²SCAN+rVV10 puts Cu's and Ag's filled d levels too high, so such a compound's gap is typically 0.6 to 1.1 eV too narrow, and can close."], "structure": {"cell": {"a": 13.076, "b": 5.901, "c": 5.909, "beta": 116.39}, "sites": [["Cu", "4c", 0.1195, 0, 0.8569], ["Al", "4c", 0.1204, 0.474, 0.3827], ["Te", "2a", 0, 0.7421, 0], ["Te", "4c", 0.2498, 0.7359, 0.7594], ["Se", "2b", 0, 0.236, 0.5]], "relaxed_in": "r²SCAN+rVV10", "starting_structure": "a calculated one from the Open Quantum Materials Database"}, "values": {"host_band_gap_eV": 2.48, "stable_charges": [1, -1], "further_charges_may_be_stable": true, "transition_levels": [{"charges": "+1/-1", "above_valence_band_eV": 1.55, "below_conduction_band_eV": 0.94}]}, "ground_state": {"method": "r²SCAN+rVV10", "program": "our DFT code", "energy_above_hull_meV_per_atom": 13, "magnetic_order": "none"}, "notes_on_the_results": {"notes": ["VASP then ran DD-RSH-CAM on five of the defect's structures and on the perfect cell, with the atoms held. Those are the states that were stable in r²SCAN or might become so, and the hybrid hasn't tested any other charge. The valence-band top is the perfect cell's highest level, moved by r²SCAN's step from its k-point to the true top, and the gap of 2.5 eV is DD-RSH-CAM's by our DFT code. These values leave out spin–orbit coupling, which narrows the ground state's gap by 0.10 eV. DD-RSH-CAM's share of exact exchange falls from 100% at short range to 12% at long range, which is the inverse of the crystal's electronic permittivity, and is half way between at 0.4 Å. In our tests DD-RSH-CAM gives Cu₂O its measured gap, but makes those of CuCl, CuBr and CuI 0.5 to 0.8 eV too wide.", "As the Fermi level rises through the gap, the defect's charge goes from +1 to −1. (+1/−1) lies 1.55 eV above the valence-band top and 0.94 eV below the conduction-band bottom. It takes more than one electron at once, but there the charge 0 lies 0.01 eV higher, so near that a negative U isn't shown.", "Counting from the valence-band top, the study from r²SCAN+rVV10's energies, in HSE06's gap of 2.0 eV, has (+1/0) at 1.32 eV; (0/−1) at 1.32 eV. That puts (+1/0) 0.72 eV and (0/−1) 0.72 eV below HSE06's conduction-band bottom.", "At a charge of +1, it has 1 Se at 2.36 Å and 3 Te at 2.56 Å, where Al had 1 Se at 2.43 Å and 3 Te at 2.62 Å. At a charge of −1, it has 1 Se at 2.51 Å, 2 Cu at 2.62 to 2.96 Å and 2 Te at 2.68 to 2.73 Å, where Al had 1 Se at 2.43 Å and 3 Te at 2.62 Å (of which 1 Te is now 4.20 Å away), and lies 1.8 Å off the site."]}, "run_times": {"this_property": ["Our DFT code, r²SCAN DFPT permittivity and Born charges with their ground state (8 atoms, 128 k-points, further k-points of its own for the field's response): 50 s on 16 vCPUs (AMD EPYC).", "Our DFT code, RPA@r²SCAN dielectric matrix at one q-point with its ground state (8 atoms, 4 k-points, 852 empty bands, 150 eV screening cutoff): 18 s on 16 vCPUs (AMD EPYC).", "Our DFT code, DD-RSH-CAM single point (8 atoms, 75 k-points): 95 s on 16 vCPUs (AMD EPYC).", "Our DFT code, DD-RSH-CAM's screened stand-in single point with band energies (8 atoms, 75 k-points, bands at 3 k-points): 2.3 min on 16 vCPUs (AMD EPYC).", "Our DFT code, r²SCAN single point, 2 runs (8 atoms): 12 s (48 k-points) and 21 s (200 k-points) on 4 vCPUs (AMD EPYC).", "Our DFT code, r²SCAN single point with band energies, 3 runs (8 atoms): from 11 s (48 k-points, bands at 20 k-points) to 24 s (48 k-points, bands at 106 k-points) on 4 vCPUs (AMD EPYC), summing to 57 s.", "Our DFT code, HSE06 single point with band energies (8 atoms, 75 k-points, bands at 3 k-points): 2.0 min on 16 vCPUs (AMD EPYC).", "Our DFT code, r²SCAN DFPT Γ-point phonons, permittivity and Born charges with their ground state (8 atoms, 128 k-points, further k-points of its own for the field's response): 1.7 min on 16 vCPUs (AMD EPYC).", "pydefect, finite-size charge corrections, 30 runs: 2 to 3 s each on 4 vCPUs (AMD EPYC), summing to 81 s.", "Its runs, timed or not, include those on the perfect crystal, and the semilocal search for the defect's structures."]}}